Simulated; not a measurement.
{"title": "Dissociative adsorption, on bare Pt(111): N₂H₄ dissociates at its N–N bond", "sort": "dissociative adsorption", "process": "Steps of this sort occur in chemical vapour and atomic layer deposition. These molecules and this surface are one of many combinations that were calculated for comparison, and need not be a working process.", "equation": "N₂H₄ → NH₂* + NH₂*", "notation": "A star marks what is bound to the surface.", "surface": "bare Pt(111)", "molecules": ["N₂H₄, hydrazine"], "series": [{"series": "on several surfaces: N₂H₄ dissociates at its N–N bond", "what_changes": "the surface", "here": "bare Pt(111)"}], "method": {"slab": "The slab was cut from the bulk crystal, with 4 atomic layers. The lowest 2 are held at the bulk's places. The cell has r²SCAN+rVV10's own lattice constants. For this record DFT relaxed all but the 32 held atoms of the slab's 64 (Pt₆₄), in a periodic cell of 11.10 by 11.10 Å at 120° (1.07 nm²) that is 22.5 Å high.", "dft": "Plane-wave PAW DFT in our DFT code, with a cutoff of 570 eV (around which the plane waves fade out), a 3×3 mesh of k-points centred on Γ, Gaussian smearing of 0.2 eV and a dipole correction. Each gas is one molecule in a box, at the same cutoff. Structures were converged on r²SCAN+rVV10's own forces, to 0.03 eV/Å unless a doubt says otherwise, by our optimiser, in which a learned potential only chooses the next point. Each energy is then a single point with a search for lower electronic states, magnetic ones included. The values in rev-vdW-DF2 and RPBE are such single points on r²SCAN+rVV10's structures, and not those methods' own minima or saddles. RPBE has no dispersion term, so can put a state that dispersion binds, as it does a large adsorbed molecule, far too high.", "search": "Paths were searched with the potential PET-MAD (PET-MAD-S 1.6, learned from r²SCAN without spin), with D3(BJ) added. From 2 choices of reacting atoms it relaxed 212 poses with the bonds half made, tried to climb from 24 of them to saddles, and drove the bonds from 20 other starts, and found 35 paths, repeats included. The choices were of these sorts: over one Pt atom; with the molecule's N brought to a Pt atom bonded to nine Pt, and its N to a Pt atom bonded to nine Pt. A second learned potential made 136 further searches for saddles and relaxed 200 poses of the adsorbed gas. The path that is given began as the second potential's proposal. 6 of the lowest paths were then tried in DFT. The record gives one that runs downhill from the gas if there is one, and otherwise the lowest, preferring those without side reactions. Each saddle has a negative curvature in DFT, and was followed down on both sides. A lower path, or another reaction altogether, may exist. Any barrier between the gas and the path's start wasn't searched for in DFT. For the product, DFT also began from a like step's form, with this step's elements put in and relaxed on a learned potential.", "zero_point_terms": "They are harmonic, from the vibrations of 7 atoms at and around the reacting bonds, with all the others held. Each is for r²SCAN+rVV10's own states, and needn't suit a method whose value is between others.", "warnings": "The optimiser's points go through the program's interface for dynamics, which can warn of a trajectory's energy whenever the search jumps to an unrelated structure. A real change of electronic state at a given structure shows against its single point, and is then listed as a doubt."}, "known_errors": ["This sort of step missed our check against measurements. Against 10 barriers from the gas to the dissociation of H₂, CH₄ and NH₃ on elemental metals, derived from experiments, r²SCAN+rVV10 was off by 0.34 eV on average (55% of their mean size), and too low in 9. Of 24 differences over 0.3 eV between those cases, r²SCAN+rVV10 had the right sign in 24, and was off by 0.26 eV (35%) on average. Most of the references are for a rigid face, where ours relaxes. That of H₂ on Ru is on the way in from the gas, where ours is a later saddle. No precursor was checked.", "In 97 random steps of this kind, searched with one potential, a second search with twice the tries found a path more than 0.1 eV lower, or one with no barrier, in 16, where barriers averaged 0.9 eV. Three slower ones hadn't ended, and neither search can find a mechanism that wasn't among its routes.", "On our structures, mostly of non-metals, VASP's single points repeated 133 of r²SCAN+rVV10's barriers to 0.008 eV on average (1% of their mean size), and 159 reaction energies to 0.012 eV (1%). A finer k-mesh moved such values by under 0.01 eV on average (under 1%), and by 0.17 eV at most.", "Energies are electronic ones, extrapolated to no smearing, with no zero-point, thermal or entropy terms and no spin–orbit coupling. They hold for this slab and coverage, and the slab's size wasn't varied for this case."], "doubts": ["Some of these results are doubtful; see the notes after them."], "reacting_bonds": {"site_and_mechanism": "over one Pt atom (as the search began, since a pair that it drew together doesn't meet on the path)", "bonds_to_break": ["N65–N66"], "pairs_that_the_search_drew_together": ["N65–Pt60", "N66–Pt60"]}, "outcome": "Two saddles were found on the path.", "values": [{"quantity": "barrier", "definition": "The energy of saddle 1 less that of the adsorbed complex. It's the path's largest rise from a minimum to a later saddle. The path itself starts 0.16 eV above the latter, and no barrier between those two was calculated.", "eV": {"r²SCAN+rVV10": 0.71, "rev-vdW-DF2": 0.68, "RPBE": 0.86}, "agreement": "The slab's 2 methods with dispersion span 0.03 eV, or 4% of r²SCAN+rVV10's value.", "zero_point_term_to_add_eV": {"r²SCAN+rVV10": -0.15}}, {"quantity": "saddle's energy from the gas", "definition": "The energy of saddle 1 less that of the reactants apart. It's negative where the saddle lies below the gas's level.", "eV": {"r²SCAN+rVV10": -1.0, "rev-vdW-DF2": -0.81, "RPBE": 0.12}, "agreement": "The slab's 2 methods with dispersion agree on the sign, and span 0.19 eV, or 19% of r²SCAN+rVV10's value. RPBE, without dispersion, has the opposite sign to r²SCAN+rVV10.", "zero_point_term_to_add_eV": {"r²SCAN+rVV10": -0.05}}, {"quantity": "reverse barrier", "definition": "The energy of saddle 1 less that of intermediate 2. It's the largest such rise on the way back from the path's end.", "eV": {"r²SCAN+rVV10": 0.87, "rev-vdW-DF2": 0.72, "RPBE": 0.76}, "agreement": "The slab's 2 methods with dispersion span 0.15 eV, or 17% of r²SCAN+rVV10's value.", "zero_point_term_to_add_eV": {"r²SCAN+rVV10": -0.03}}, {"quantity": "adsorption energy", "definition": "The energy of the adsorbed complex less that of the reactants apart. It's negative where the gas binds, before it reacts. Only places near the reacting sites were searched.", "eV": {"r²SCAN+rVV10": -1.71, "rev-vdW-DF2": -1.5, "RPBE": -0.74}, "agreement": "The slab's 2 methods with dispersion agree on the sign, and span 0.21 eV, or 12% of r²SCAN+rVV10's value. RPBE, without dispersion, has the same sign as r²SCAN+rVV10.", "zero_point_term_to_add_eV": {"r²SCAN+rVV10": 0.09}}, {"quantity": "reaction energy", "definition": "The energy of the path's end less that of the reactants apart. It's negative where the step releases energy. The product is the minimum in which this path ends, and may not be the lowest.", "eV": {"r²SCAN+rVV10": -1.32, "rev-vdW-DF2": -1.05, "RPBE": -0.24}, "agreement": "The slab's 2 methods with dispersion agree on the sign, and span 0.27 eV, or 20% of r²SCAN+rVV10's value. RPBE, without dispersion, has the same sign as r²SCAN+rVV10.", "zero_point_term_to_add_eV": {"r²SCAN+rVV10": -0.07}}, {"quantity": "reaction energy to the lowest product found", "definition": "The same equation's energy, to the lowest product found, which DFT relaxed from a form that this or a like step had reached. This case's series take this value. In it N65 is bonded to H68, H67, Pt61 and Pt60; N66 is bonded to H69, H70, Pt55 and Pt50.", "eV": {"r²SCAN+rVV10": -2.47, "rev-vdW-DF2": -2.06, "RPBE": -1.03}, "agreement": "The slab's 2 methods with dispersion agree on the sign, and span 0.41 eV, or 17% of r²SCAN+rVV10's value. RPBE, without dispersion, has the same sign as r²SCAN+rVV10."}], "rate_constants": {"about": "log₁₀ of rates in s⁻¹ over one saddle at one site, by harmonic transition-state theory. Each takes its method's energies, and r²SCAN+rVV10's quantum vibrations of the atoms that the zero-point terms cover, with those under 50 cm⁻¹ raised to that. The spread is that of the methods with dispersion. It isn't the whole error, since tunnelling, other paths, anharmonic motion and the other atoms' entropy are left out. None is given where a barrier is too low for the theory, or from a molecule that the method binds by under 3kT. They haven't been checked against measurements, and aren't rates of growth or etching.", "tables": [{"of": "From the adsorbed complex over saddle 1. The molecule can desorb instead, so this doesn't rank gases by how readily they react.", "rates": [{"celsius": 100, "log10_per_second": {"r²SCAN+rVV10": 4.5, "rev-vdW-DF2": 4.8, "RPBE": 2.5}, "spread_in_decades": 0.3}, {"celsius": 200, "log10_per_second": {"r²SCAN+rVV10": 6.1, "rev-vdW-DF2": 6.4, "RPBE": 4.6}, "spread_in_decades": 0.3}, {"celsius": 300, "log10_per_second": {"r²SCAN+rVV10": 7.3, "rev-vdW-DF2": 7.5, "RPBE": 6.0}, "spread_in_decades": 0.2}, {"celsius": 400, "log10_per_second": {"r²SCAN+rVV10": 8.1, "rev-vdW-DF2": 8.3, "RPBE": 7.0}, "spread_in_decades": 0.2}]}, {"of": "Backwards from intermediate 2 over saddle 1.", "rates": [{"celsius": 100, "log10_per_second": {"r²SCAN+rVV10": 1.0, "rev-vdW-DF2": 3.1, "RPBE": 2.5}, "spread_in_decades": 2.1}, {"celsius": 200, "log10_per_second": {"r²SCAN+rVV10": 3.5, "rev-vdW-DF2": 5.1, "RPBE": 4.7}, "spread_in_decades": 1.6}, {"celsius": 300, "log10_per_second": {"r²SCAN+rVV10": 5.1, "rev-vdW-DF2": 6.4, "RPBE": 6.0}, "spread_in_decades": 1.3}, {"celsius": 400, "log10_per_second": {"r²SCAN+rVV10": 6.2, "rev-vdW-DF2": 7.3, "RPBE": 7.0}, "spread_in_decades": 1.1}]}]}, "notes": ["Where two minima follow each other on the path, the saddle between them wasn't located. They can differ in conformation or in bonding.", "In rev-vdW-DF2 the atoms' moments differ much from r²SCAN+rVV10's in saddle 1 and the path's end.", "In RPBE the atoms' moments differ much from r²SCAN+rVV10's in saddle 1 and the path's end."], "states": {"about": "All of these are r²SCAN+rVV10's, unless a key names another method. An atom's number is its place in the cell, and a bonded neighbour is any atom within about 1.3 times the sum of the covalent radii, which at a saddle can be a mere contact. Energies count from the surface before the step, with any arriving gas far away. An imaginary wavenumber is from DFT's curvature along a direction that the optimiser's model gave, so its size is a lower limit. Stiff vibrations are the harmonic ones above 1300 cm⁻¹, of the atoms around the reacting bonds alone. Atoms' moments are Hirshfeld's. Where a molecule has no bound empty level, its LUMO is a state of its box. A d band's centre is taken from 10 eV below the Fermi level to 5 eV above. The dipole is the whole cell's, and is positive where its positive end is on top.", "in_order": [{"state": "the surface before the step", "is": "a minimum", "bonded_neighbours_Å": {"Pt60": "9 Pt at 2.77 to 2.79"}, "bader_charges_e": {"Pt60": -0.05}, "work_function_eV": 5.82, "d_band_centres_from_the_fermi_level_eV": {"Pt60": -2.42}, "dipole_e_Å": 0.0}, {"state": "the arriving gas", "is": "a molecule of N₂H₄", "lengths_Å": {"N65–N66": 1.43}, "stiff_vibrations_per_cm": [1304, 1337, 1673, 1687, 3440, 3453, 3546, 3553], "bonded_neighbours_Å": {"N65": "H68 1.01, H67 1.02, N66 1.43", "N66": "H69 1.01, H70 1.02, N65 1.43"}, "bader_charges_e": {"N65": -0.69, "N66": -0.69}, "homo_lumo_gap_eV": {"r²SCAN+rVV10": 5.77}}, {"state": "the adsorbed complex", "is": "a minimum off the path, the lowest that was found with the gas whole, which may lie at another site", "energy_eV": -1.71, "lengths_Å": {"N65–N66": 1.43, "N65–Pt60": 2.08, "H67–Pt60": 2.57}, "stiff_vibrations_per_cm": [1476, 1610, 1665, 3352, 3423, 3426, 3493], "bonded_neighbours_Å": {"Pt60": "N65 2.08, 9 Pt at 2.80 to 2.84", "N65": "H68 1.02, H67 1.02, N66 1.43, Pt60 2.08", "N66": "H69 1.02, H70 1.02, N65 1.43", "H67": "N65 1.02"}, "bader_charges_e": {"Pt60": 0.14, "N65": -0.66, "N66": -0.65, "H67": 0.43, "sum over the atoms from the gas": 0.34}, "work_function_eV": 5.03, "dipole_e_Å": 0.45}, {"state": "the path's start", "is": "a minimum", "energy_eV": -1.55, "lengths_Å": {"N65–N66": 1.47, "N65–Pt60": 2.14, "N66–Pt60": 2.96}, "other_bonds_since_the_reactants": "Pt61–N66 formed"}, {"state": "saddle 1", "is": "a saddle", "energy_eV": -1.0, "lengths_Å": {"N65–N66": 2.2, "N65–Pt60": 1.96, "N66–Pt60": 3.2}, "imaginary_wavenumber_per_cm": 151, "stiff_vibrations_per_cm": [1477, 1490, 3436, 3442, 3570, 3571], "bonded_neighbours_Å": {"Pt60": "N65 1.96, 9 Pt at 2.74 to 2.90", "N65": "H67 1.02, H68 1.02, Pt60 1.96", "N66": "H70 1.02, H69 1.02, Pt61 1.96"}, "bader_charges_e": {"Pt60": 0.23, "N65": -0.85, "N66": -0.85, "sum over the atoms from the gas": -0.09}, "moments_muB": {"cell": -1.15, "Pt60": 0.03, "N65": 0.23, "N66": 0.23}, "work_function_eV": 4.63, "dipole_e_Å": 0.69, "other_bonds_since_the_reactants": "Pt61–N66 formed"}, {"state": "intermediate 1", "is": "a minimum", "energy_eV": -1.32, "lengths_Å": {"N65–N66": 2.91, "N65–Pt60": 2.01, "N66–Pt60": 3.43}, "other_bonds_since_the_reactants": "Pt61–N66 formed"}, {"state": "intermediate 2", "is": "a minimum", "energy_eV": -1.87, "lengths_Å": {"N65–N66": 3.53, "N65–Pt60": 2.0, "N66–Pt60": 3.97}, "stiff_vibrations_per_cm": [1514, 1532, 3400, 3425, 3499, 3532], "bonded_neighbours_Å": {"Pt60": "N65 2.00, 9 Pt at 2.75 to 2.90", "N65": "H68 1.02, H67 1.02, Pt60 2.00", "N66": "H70 1.01, H69 1.02, Pt62 2.06, Pt61 2.06"}, "bader_charges_e": {"Pt60": 0.23, "N65": -0.95, "N66": -0.98, "sum over the atoms from the gas": -0.36}, "work_function_eV": 5.05, "dipole_e_Å": 0.45, "other_bonds_since_the_reactants": "Pt61–N66 and Pt62–N66 formed"}, {"state": "saddle 2", "is": "a saddle", "energy_eV": -1.28, "lengths_Å": {"N65–N66": 2.94, "N65–Pt60": 2.01, "N66–Pt60": 3.47}, "imaginary_wavenumber_per_cm": 46, "stiff_vibrations_per_cm": [1477, 1526, 3197, 3406, 3499, 3523], "bonded_neighbours_Å": {"Pt60": "N65 2.01, 9 Pt at 2.76 to 2.87", "N65": "H68 1.02, H67 1.02, Pt60 2.01", "N66": "H70 1.02, H69 1.03, Pt61 1.96"}, "bader_charges_e": {"Pt60": 0.22, "N65": -0.96, "N66": -0.98, "sum over the atoms from the gas": -0.37}, "work_function_eV": 5.26, "dipole_e_Å": 0.32, "other_bonds_since_the_reactants": "Pt61–N66 formed"}, {"state": "the path's end", "is": "a minimum", "energy_eV": -1.32, "lengths_Å": {"N65–N66": 2.93, "N65–Pt60": 2.01, "N66–Pt60": 3.44}, "stiff_vibrations_per_cm": [1490, 1527, 3187, 3400, 3493, 3508], "bonded_neighbours_Å": {"Pt60": "N65 2.01, 9 Pt at 2.75 to 2.88", "N65": "H68 1.02, H67 1.02, Pt60 2.01", "N66": "H70 1.02, H69 1.03, Pt61 1.95"}, "bader_charges_e": {"Pt60": 0.22, "N65": -0.96, "N66": -0.94, "sum over the atoms from the gas": -0.33}, "moments_muB": {"cell": 2.27, "Pt60": 0.02, "N65": 0.01, "N66": 0.24}, "work_function_eV": 5.31, "dipole_e_Å": 0.29, "other_bonds_since_the_reactants": "Pt61–N66 formed"}]}, "structures": {"about": "Positions in Å of the reacting groups and the atoms that hold them, with the vacuum along +z. The slab is periodic in its plane, so two bonded atoms may be printed a cell apart. The minima and saddles are r²SCAN+rVV10's.", "the path's start": "Pt60 6.99 3.93 12.83; Pt61 8.42 6.41 12.83; N65 7.23 4.59 14.85; N66 7.98 5.86 14.85; H67 7.75 3.89 15.38; H68 6.31 4.75 15.25; H69 7.41 6.58 15.28; H70 8.85 5.73 15.36", "saddle 1": "Pt60 6.99 3.90 12.88; Pt61 8.44 6.42 12.88; N65 7.07 4.27 14.80; N66 8.17 6.17 14.80; H67 7.67 3.68 15.36; H68 6.20 4.49 15.27; H69 7.54 6.82 15.28; H70 8.98 5.94 15.36", "saddle 2": "Pt60 6.89 3.96 12.93; Pt61 8.31 6.43 12.88; N65 6.87 3.99 14.94; N66 7.85 6.76 14.76; H67 7.56 3.31 15.27; H68 5.97 3.64 15.26; H69 7.48 5.90 15.18; H70 8.60 7.18 15.30", "the path's end": "Pt60 6.90 3.94 12.93; Pt61 8.30 6.40 12.90; N65 6.85 3.89 14.94; N66 8.35 6.41 14.85; H67 7.29 3.02 15.25; H68 5.88 3.83 15.24; H69 7.89 5.56 15.21; H70 9.27 6.55 15.25"}, "notes_on_the_results": {"doubts": ["The program warned of the electronic state or energy of the lowest product (unconfirmed nonmagnetic state).", "The program warned of the electronic state or energy of the surface before the step (unconfirmed nonmagnetic state).", "The program warned of the electronic state or energy of the path's start (unconfirmed nonmagnetic state).", "The single point of saddle 1 has a force of 0.25 eV/Å, where the run that made its structure had 0.01. That run had no spin, and the single point has moments.", "The single point of intermediate 1 has a force of 0.24 eV/Å, where the run that made its structure had 0.03. That run had no spin, and the single point has moments.", "The program warned of the electronic state or energy of intermediate 2 (unconfirmed nonmagnetic state).", "The program warned of the electronic state or energy of saddle 2 (unconfirmed nonmagnetic state).", "The single point of the path's end has a force of 0.22 eV/Å, where the run that made its structure had 0.02. That run had no spin, and the single point has moments.", "The program warned of the electronic state or energy of the adsorbed complex (unconfirmed nonmagnetic state)."]}, "run_times": ["search for the step's paths with the learned potential PET-MAD and D3(BJ) (70 atoms): 1,788 s on 16 vCPUs (Intel Xeon).", "first guesses at the step's saddles with the learned potential PET-MAD and D3(BJ) (70 atoms): 269 s on 16 vCPUs (AMD EPYC).", "searches for saddles and their ends with a learned potential, and not DFT, 3 runs (70 atoms): 10 to 476 s each on one shared H100.", "turning groups about their bonds, with no energies: 2 s on 4 vCPUs (AMD EPYC).", "relaxations with a learned potential, and not DFT, 2 runs (70 atoms): 30 to 32 s each on one shared H100.", "checks of the proposed structures with the learned potential PET-MAD and D3(BJ), 2 runs (70 atoms): 20 to 158 s each on 8 vCPUs (AMD EPYC, Intel Xeon).", "r²SCAN+rVV10 relaxation in our DFT code, with the learned potential PET-MAD choosing the steps, 11 runs (64 to 70 atoms): 132 to 376 s each on 16 vCPUs (AMD EPYC, AMD EPYC 9755, Intel Xeon).", "r²SCAN+rVV10 single point in our DFT code, with a search for lower electronic states, 17 runs (64 to 70 atoms): 1,233 to 4,591 s each on 16 vCPUs (AMD EPYC, AMD EPYC 9755, Intel Xeon).", "r²SCAN+rVV10 relaxation of a molecule in our DFT code, with the learned potential PET-MAD choosing the steps (6 atoms): 45 s on 8 vCPUs (Intel Xeon).", "r²SCAN+rVV10 single point of a molecule in our DFT code, with a search for lower electronic states (6 atoms): 23 s on 8 vCPUs (AMD EPYC).", "r²SCAN+rVV10 search for saddles and their ends in our DFT code, with the learned potential PET-MAD choosing the steps, 2 runs (70 atoms): 4,951 to 54,334 s each on 16 vCPUs (AMD EPYC, Intel Xeon).", "search for the lowest product with the learned potential PET-MAD and D3(BJ) (70 atoms): 240 s on 16 vCPUs (Intel Xeon).", "rev-vdW-DF2 single point in our DFT code, with a search for lower electronic states, 2 runs (64 to 70 atoms): 267 to 797 s each on 16 vCPUs (AMD EPYC, AMD EPYC 9755).", "RPBE single point in our DFT code, with a search for lower electronic states, 2 runs (64 to 70 atoms): 257 to 710 s each on 16 vCPUs (AMD EPYC, AMD EPYC 9755).", "rev-vdW-DF2 single point of a molecule in our DFT code, with a search for lower electronic states (6 atoms): 22 s on 8 vCPUs (AMD EPYC).", "RPBE single point of a molecule in our DFT code, with a search for lower electronic states (6 atoms): 11 s on 8 vCPUs (AMD EPYC).", "rev-vdW-DF2 single points on 5 structures in our DFT code, with a search for lower electronic states (70 atoms): 1,830 s on 16 vCPUs (AMD EPYC).", "RPBE single points on 5 structures in our DFT code, with a search for lower electronic states (70 atoms): 1,817 s on 16 vCPUs (AMD EPYC).", "r²SCAN+rVV10 force constants by finite differences in our DFT code, 6 runs (64 to 70 atoms): 166 to 3,135 s each on 16 vCPUs (AMD EPYC, Intel Xeon).", "r²SCAN+rVV10 force constants by finite differences in our DFT code (6 atoms): 117 s on 8 vCPUs (AMD EPYC)."]}